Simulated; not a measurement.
{"formula": "CdZnO2", "space_group": "P2_1", "property": "band gap under pressure", "method": {"name": "r²SCAN, from cells of slightly less and more volume with the shape and atoms relaxed, at 0 K", "program": "dft", "known_error": "In our tests of r²SCAN on nine mostly stiff crystals without moments, the gap's dE/d ln V was on average 1.0 eV from the measured one and its dE/dP 7 meV per GPa, though a soft crystal's error per GPa can be many times that."}, "notes": ["The remaining notes are on the crystal's structure and ground state.", "The gap of an oxide of Zn, Cd, In or tetravalent Sn in r²SCAN is often half the real one."], "caution": "The crystal's structure or ground state is in some doubt; see the notes after the results.", "structure": {"cell": {"a": 3.071, "b": 5.364, "c": 6.122, "beta": 96.92}, "sites": [["Cd", "2a", 0.0382, 0, 0.1223], ["Zn", "2a", 0.3167, 0.9695, 0.5982], ["O", "2a", 0.2306, 0.3342, 0.5809], ["O", "2a", 0.459, 0.8204, 0.8863]], "relaxed_in": "r²SCAN", "starting_structure": "a calculated one from the Alexandria database"}, "values": {"gap_slope_with_pressure_meV_per_GPa": null, "gap_slope_with_log_volume_eV": null, "least_direct_gap_slope_with_log_volume_eV": null, "hydrostatic_bulk_modulus_GPa": null}, "ground_state": {"method": "r²SCAN", "program": "dft", "energy_above_hull_meV_per_atom": 94, "band_gap_eV": 0.48, "magnetic_order": "none"}, "notes_on_the_results": {"notes": ["Under pressure the cell shears or folds, by up to 6.4%, so no slope is given.", "The remaining notes are on the crystal's structure and ground state.", "Another structure of this formula, one from Alexandria in space group Pna2_1, lies 53 meV per atom below the crystal."]}, "run_times": {"this_property": ["r²SCAN relaxation in a fixed cell, 5 runs (8 atoms, 360 k-points): from 7 s to 18 s (both of those: 4 steps) on 16 vCPUs, summing to 63 s."]}}